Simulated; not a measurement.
{"formula": "FeO(OH)", "space_group": "Pnma", "property": "surface energy and band edges", "of": {"face": "(1 0 0)", "termination": "O, with H at 0.32 Å beneath it as cut"}, "method": {"name": "r²SCAN+U (U = 2.5 eV on Fe) on a slab, with HSE06 for the band edges that are marked so", "program": "dft", "known_error": "Magnets with a gap are untested, and on ten faces of other crystals ionisation energies were on average 0.8 eV too low in r²SCAN and 0.4 eV off in HSE06, and up to 1.7 and 1.1 too low. No slab in those tests had a U."}, "notes": ["The slab was started in the crystal's magnetic order, and no other was tried at the face.", "The band edges are the crystal's own, and leave out the face's states in the gap.", "The moments are sizes, for each element's outermost atoms, however deep those lie. Each is within a sphere whose radius is about 0.4 of its atom's shortest bond, so a change in that bond at the face changes the value by that alone.", "The cut breaks 14.3 Fe–O (2.11 Å) bonds per nm², for the two new faces together.", "With a U, the d or f electrons at a face may have several states, and no other was sought.", "The slab is bare and stoichiometric. A learned potential (PET-OMat) chose its cut and starting positions, from which r²SCAN+U relaxed it, with its middle held. A reconstruction may have been missed.", "The remaining notes are on the crystal's structure and ground state.", "In our tests on oxides, the gap in r²SCAN with a U missed measured ones by 0.5 eV on average, and was about as often too wide as too narrow.", "r²SCAN+U can choose the wrong magnetic order, or give one to a crystal that really has none."], "values": {"surface_energy_J_per_m2": 0.66, "ionisation_energy_eV": 6.77, "electron_affinity_eV": 4.46, "ionisation_energy_hse06_eV": 7.52, "electron_affinity_hse06_eV": 4.2, "gap_at_face_eV": 2.12, "filled_surface_states_above_valence_top_eV": 0.19, "tensile_surface_stress_averaged_over_directions_N_per_m": 0.7, "outer_atoms_move_out_from_slab_middle_A": {"O": 0.06}, "moment_within_spheres_of_topmost_atoms_μB": {"Fe": 3.84}, "their_moment_within_spheres_in_the_crystal_μB": {"Fe": 3.92}}, "measured": ["Measured on FeOOH (lepidocrocite (γ), Cmcm): mean surface energy 0.62 J/m² (surface enthalpy, unhydrated surface)."], "structure": {"cell": {"a": 9.986, "b": 3.027, "c": 4.615}, "sites": [["Fe", "4c", 0.1464, 0.25, 0.0522], ["O", "4c", 0.3013, 0.25, 0.8001], ["O", "4c", 0.4458, 0.25, 0.3038], ["H", "4c", 0.414, 0.25, 0.1021]], "relaxed_in": "r²SCAN+U (U = 2.5 eV on Fe)", "starting_structure": "a measured one from the Crystallography Open Database", "slab": {"atoms": 48, "thickness_A": 30.0, "surface_cell": {"a": 3.03, "b": 4.61, "gamma": 90.0}}}, "ground_state": {"method": "r²SCAN+U", "program": "dft", "energy_above_hull_meV_per_atom": 0, "magnetic_order": "antiferromagnetic"}, "run_times": {"this_property": ["The learned potential PET-OMat, first guess at the structure, which DFT may not use (16 atoms): 12 s on 4 vCPUs (AMD EPYC).", "The learned potential PET-OMat, screening and relaxations of candidate slabs, 4 runs: from 98 s (at most 96 atoms, 1 face) to 6.7 min (at most 96 atoms, 12 faces) on 16 vCPUs, summing to 15 min.", "r²SCAN+U relaxation in a fixed cell, 10 runs (spin-polarised, cell with vacuum): from 44 s (32 atoms, 24 k-points, 6 steps) to 8.0 min (80 atoms, 48 k-points, 6 steps) on 16 vCPUs (Intel Xeon), summing to 32 min.", "r²SCAN+U single point, 13 runs (spin-polarised): from 20 s (16 atoms, 240 k-points) to 10 min (80 atoms, 90 k-points, cell with vacuum) on 16 vCPUs, summing to 31 min.", "r²SCAN+U single point, 2 runs (spin-polarised): 24 s (16 atoms, 105 k-points) and 35 s (32 atoms, 12 k-points, cell with vacuum) on 4 vCPUs (Intel Xeon).", "r²SCAN+U single point with band energies, 3 runs (spin-polarised, cell with vacuum): from 1.8 min (48 atoms, 35 k-points, bands at 37 k-points) to 6.1 min (80 atoms, 90 k-points, bands at 23 k-points) on 16 vCPUs (Intel Xeon), summing to 10 min.", "r²SCAN+U single point with band energies (16 atoms, 64 k-points, bands at 1 k-point, spin-polarised): 21 s on 4 vCPUs (Intel Xeon).", "HSE06 single point with band energies (16 atoms, 64 k-points, bands at 1 k-point, spin-polarised): 46 s on 16 vCPUs (AMD EPYC).", "HSE06 single point, 4 runs (spin-polarised, cell with vacuum): from 61 s (32 atoms, 12 k-points) to 5.0 min (48 atoms, 14 k-points) on 16 vCPUs (Intel Xeon), summing to 14 min.", "Together these used 28 vCPU-hours.", "These runs were for 4 cuts of its faces together."]}}